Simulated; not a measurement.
{"formula": "Ti6AsN4", "space_group": "Cmcm", "property": "optical response and colour of a metal", "method": {"name": "r²SCAN", "program": "dft", "known_error": "In our tests on 21 metals, its reflectance near 633 nm missed the measured one by 4 percentage points in the median, but by 19 to 28 in copper, TiN and AuAl₂, and in an earlier test by 38 in VN."}, "notes": ["The spectrum is that of independent particles, without local fields or spin–orbit coupling. The free electrons' damping isn't calculated, but taken as 0.1 eV. The transitions between bands are smeared by 0.1 eV, and their lifetimes, which would smooth peaks and dips, are left out.", "A reflectance is a flat surface's at normal incidence, and the colour is that of its mirror reflection in daylight. They and ε are means over polarisations. The film is free-standing and has that mean ε, and the sunlight is AM1.5G. The sphere is far smaller than the wavelength, and a value for a range is a mean over photon energy.", "The lowest plasmon is taken as the first energy at which ε₁ rises through zero with an ε₂ under 2, or under 5 if that zero is sharp. The strongest peak of energy loss can lie far higher. Over 8 eV ε₁ often grazes zero, so the plasmon can be many eV wide, and another zero could have counted. Its energy hasn't been tested against measurement."], "values": {"unscreened_plasma_energy_of_free_electrons_eV": 2.86, "least_unscreened_plasma_energy_over_polarisations_eV": 2.48, "polarisation_of_plasmon_and_onset": "along a", "lowest_plasmon_eV": 16.15, "interband_onset_eV": null, "reflectance_percent": {"450 nm": 56, "550 nm": 61, "633 nm": 61, "650 nm": 62}, "permittivity_at_633_nm": {"ε1": -6.7, "ε2": 21}, "interband_ε2": {"0.5 eV": 87, "0.75 eV": 66, "1 eV": 43, "1.25 eV": 34, "1.5 eV": 28, "2 eV": 20, "3 eV": 8.3, "5 eV": 6.4}, "plasmonic_quality_−ε1/ε2_at_633_nm": 0.32, "colour_CIELAB": {"L*": 82, "a*": -1, "b*": 4, "C*": 4}, "sunlight_absorbed_by_an_opaque_piece_percent": 37, "daylight_through_a_10_nm_film_percent": 24, "width_of_hyperbolic_range_eV": 0.0, "absorption_of_a_small_sphere_in_water_um2_per_um3": {"400 to 700 nm": 20, "700 to 1350 nm": 4.6}, "mean_interband_ε2_from_800_to_2500_nm": 49}, "structure": {"cell": {"a": 3.133, "b": 10.061, "c": 15.702}, "sites": [["Ti", "4a", 0, 0, 0], ["Ti", "4c", 0, 0.1412, 0.25], ["Ti", "8f", 0, 0.2786, 0.5799], ["Ti", "8f", 0, 0.4607, 0.149], ["As", "4c", 0, 0.8348, 0.25], ["N", "8f", 0, 0.0902, 0.1221], ["N", "8f", 0, 0.3613, 0.0386]], "relaxed_in": "r²SCAN", "starting_structure": "a calculated one from the Alexandria database"}, "ground_state": {"method": "r²SCAN", "program": "dft", "energy_above_hull_meV_per_atom": 49, "magnetic_order": "none"}, "notes_on_the_results": {"notes": ["The free electrons' plasma energy is 2.86 eV (3.1 along a, 2.5 along b and 3.0 along c). The plasmon is given for light polarised along a, where the crystal conducts best. That polarisation's ε₁ first rises through zero at 3.56 eV, but with an ε₂ of 5.0 that is too damped to count as a plasmon. The lowest zero that is sharp, or has little loss, is the plasmon at 16.15 eV.", "For light polarised along a, the ε₂ of the transitions between bands is already over 1 at 0.3 eV, the lowest energy that is looked at, so no onset is given. A clear window, in which it stays under 1 just above the plasmon, is looked for only where the plasmon lies under 5 eV.", "At 633 nm, depending on the polarisation, it reflects 62% along a, 63% along b and 59% along c, a contrast of 4 points.", "Between 0.5 and 5 eV, a small sphere of it in water absorbs with its most prominent peak at 3.53 eV, where its cross-section for each volume is 57 μm² per μm³ and ε is −2.3 + 5.1i for the polarisation that absorbs most. The sphere's plasmon needs ε₁ near −3.5 and a small ε₂.", "From 7.00 eV to 7.45 eV, ε₁ is negative for one polarisation and positive for another, and that is the widest of several such stretches. But to count as hyperbolic it has to be larger in size than ε₂ in both, and no such range is 0.05 eV wide. Within that stretch it comes nearest at 7.20 eV, where ε is 1.0 + 8.1i along a, 0.62 + 7.2i along b and −0.56 + 7.7i along c."]}, "run_times": {"this_property": ["r²SCAN single point with independent-particle optics (22 atoms, 300 k-points, 251 bands, k·p interpolation between the k-points): 77 s on 16 vCPUs (AMD EPYC)."]}}